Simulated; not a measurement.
{"material": "amorphous SiO₂/largely crystalline HfO₂ with an oxide layer of 50% Na and 50% Zr", "family": "dipole layers between amorphous silica and largely crystalline hafnia", "design": {"dopant": "Zr", "codopant": "Na", "share": 50}, "added_cations_1e14_per_cm2": {"Na": 3.63, "Zr": 3.63}, "method": "Learned potentials made this structure. NEP89 quenched the two films, and PET-MAD relaxed them, and then, with every mass set to 25 u, melted the middle of the stack at 5000 K, held it at 3200 K for 4.5 ps, cooled it to 1400 K in 9 ps and then to 100 K, and relaxed it. r²SCAN at 500 eV (PAW, Γ point, dipole correction) then relaxed it for up to 12 steps, towards 0.12 eV/Å. Atoms tagged 0 stayed where the potentials put them, and those tagged 2 moved as one body. The undoped stacks' and crystalline oxides' values were calculated beforehand in the DFT code, with the same PAW files. A threshold shift is the vacuum step of a blank, which is the same stack with a layer of HfO₂, less this stack's.", "check_against_measurements": "This method missed its check: for six elements, differences between mean shifts were 0.32 V off, where 0.25 was allowed and predicting no change gives 0.44. That supports a large change's direction, and not its size. The other quantities are unchecked. No measured shift was compared for Na. No measured shift was compared for Zr.", "limits": "There is no silicon channel, gate metal or fixed charge, and the layer was put at the interface by hand. The potentials have no explicit long-range electrostatics. PET-MAD's energies favour large dipoles more than r²SCAN's do, so it probably exaggerates differences between layers. The slab's free faces can set its gap. The melt's height is fixed by an assumed volume for each oxide, which the added thickness mostly repeats.", "note": "This is one small glass. Its step scatters from glass to glass by 0.6 to 1.2 V, depending on the layer, so only the mean of many is a prediction. A state's shares are as the DFT code divides it among the atoms, and another division would give other shares.", "zero_of_the_shifts": "The blank only adds HfO₂ to HfO₂, which should shift nothing, yet its vacuum step lies 0.26 ± 0.05 V from that of the stack with no layer, for an unknown cause. So the zero of these shifts is unsure by about that much, and those from the blank were mostly more negative than the measured ones.", "threshold_shift_of_all_cells_V": {"mean": -0.966, "standard_error": 0.083, "cells": 127, "mean_from_the_stack_with_no_layer": -0.701}, "r2SCAN": {"vacuum_step_hafnia_less_silica_eV": -1.116, "slab_gap_eV": 4.582, "highest_filled_state_shares": {"Si": 0.0, "O": 0.95, "Hf": 0.04, "Na": 0.0, "Zr": 0.0}, "lowest_empty_state_shares": {"Si": 0.0, "O": 0.41, "Hf": 0.5, "Na": 0.0, "Zr": 0.09}, "threshold_shift_V": -0.816, "largest_force_left_eV_per_angstrom": 0.099, "dopants": {"Na": {"effective_coordination_number": 4.74, "oxygen_bond_angstrom": 2.394, "share_of_its_oxygens_on_Si": 0.6, "share_of_its_oxygens_on_Hf": 0.5}, "Zr": {"effective_coordination_number": 5.51, "oxygen_bond_angstrom": 2.092, "share_of_its_oxygens_on_Si": 0.35, "share_of_its_oxygens_on_Hf": 0.6}}, "Si_O_Si_bridges": 43, "oxygens_on_one_Si": 10, "O_O_bonds": 0}, "structure_from_the_learned_potentials": {"cell_angstrom": [10.5, 10.5, 28.0], "elements": "Si O O O O Si Si O O O Si O Si O O Si Si O Si Si O O O O O O O Si O O Si O O O O O O O Si O Si Si O O Si O Si O O O O Si O O O O Si O O O Si O O Si O O Si O O Si Si Si O Hf Hf O O O O O O O O Hf O Hf O O O O O Hf O Hf O Hf O O O O O Hf Hf O O Hf Hf O O O O O Hf Hf O O O O Hf Hf O O O O Hf Hf O O O O Hf Hf O O Hf Hf O Hf Hf O O O Hf O O Na O Zr O O Zr Zr O O Na O Na O Zr O Na O", "tags": "000001011011011100101010101100101100001101100101011011011110000110100100221222121111112221212121122121112212111222111122122112111222222112212211111111111111111111", "positions_angstrom": [[2.89, 8.423, 5.662], [7.888, 6.806, 6.01], [8.286, 2.009, 6.989], [9.665, 8.575, 5.514], [4.387, 8.602, 5.087], [9.734, 3.6, 11.766], [6.776, 9.222, 8.544], [4.296, 3.927, 9.255], [8.702, 2.871, 12.832], [8.072, 8.752, 7.68], [9.597, 9.742, 12.077], [10.475, 6.501, 10.339], [1.938, 3.24, 6.729], [6.956, 0.155, 9.193], [8.921, 0.248, 13.188], [9.086, 5.78, 9.845], [1.843, 8.073, 8.203], [3.144, 2.26, 6.25], [7.234, 7.943, 11.06], [1.388, 6.0, 6.204], [5.914, 2.225, 10.429], [4.971, 0.527, 5.497], [3.911, 6.477, 14.489], [1.742, 9.541, 5.305], [8.982, 4.326, 10.538], [8.966, 5.626, 8.199], [7.884, 6.532, 10.65], [9.391, 1.713, 13.832], [0.643, 9.047, 7.662], [0.4, 2.81, 6.425], [10.003, 1.279, 10.096], [2.182, 4.626, 5.966], [4.001, 9.594, 12.772], [3.616, 6.008, 17.109], [7.006, 9.18, 5.252], [5.868, 2.868, 5.941], [1.496, 6.551, 7.735], [10.315, 5.756, 5.906], [2.591, 6.287, 13.596], [6.329, 8.258, 9.743], [8.16, 8.385, 6.085], [6.921, 0.972, 10.56], [0.159, 2.491, 10.947], [10.125, 0.452, 6.034], [8.85, 5.644, 6.575], [2.672, 2.836, 10.955], [0.329, 9.528, 6.124], [2.022, 7.989, 9.811], [4.987, 1.571, 8.001], [0.479, 1.758, 13.688], [0.326, 4.373, 12.635], [9.874, 1.693, 7.006], [0.03, 10.442, 10.889], [6.367, 0.22, 11.868], [2.157, 7.042, 5.227], [6.306, 8.166, 12.377], [5.595, 9.604, 12.82], [2.318, 5.316, 10.163], [0.057, 8.771, 12.893], [5.635, 9.435, 7.417], [4.702, 1.822, 6.408], [6.578, 3.609, 8.303], [3.113, 8.473, 7.279], [1.567, 6.618, 10.658], [8.462, 8.989, 11.214], [1.97, 3.516, 8.314], [2.753, 3.836, 9.707], [10.328, 1.296, 8.491], [8.047, 4.34, 6.111], [5.398, 2.804, 9.017], [7.188, 3.207, 6.833], [5.518, 9.542, 5.803], [3.604, 2.093, 21.086], [0.103, 0.623, 22.479], [8.753, 7.451, 17.441], [7.099, 2.093, 21.09], [5.348, 4.58, 22.855], [5.354, 7.021, 22.906], [5.35, 8.711, 19.251], [5.355, 9.83, 22.852], [8.459, 1.45, 10.555], [5.323, 6.005, 19.066], [8.947, 8.728, 19.063], [3.654, 10.132, 18.661], [2.821, 4.657, 13.418], [0.029, 4.898, 18.799], [0.1, 4.621, 20.898], [0.098, 7.344, 21.093], [0.109, 9.872, 20.894], [8.868, 0.733, 18.911], [1.856, 9.827, 22.849], [3.693, 0.113, 14.712], [3.601, 4.621, 20.9], [3.612, 4.803, 18.865], [0.101, 2.095, 21.092], [7.126, 4.835, 18.78], [1.875, 8.716, 19.245], [3.602, 7.342, 21.096], [8.849, 4.58, 22.854], [8.816, 5.998, 18.997], [7.106, 7.34, 21.087], [1.92, 7.406, 17.687], [5.379, 7.429, 17.66], [3.654, 8.585, 17.284], [1.856, 1.769, 22.902], [3.604, 0.623, 22.477], [5.44, 2.279, 17.38], [8.848, 7.025, 22.913], [5.772, 10.167, 14.35], [7.067, 0.969, 17.139], [8.855, 3.458, 19.237], [3.608, 9.867, 20.895], [7.102, 5.874, 22.482], [8.85, 3.21, 21.381], [5.389, 3.467, 19.202], [3.614, 3.398, 17.435], [0.525, 8.856, 17.094], [1.993, 3.416, 15.533], [7.1, 0.625, 22.481], [8.851, 8.46, 21.378], [1.989, 0.756, 18.739], [1.849, 4.577, 22.854], [8.856, 9.833, 22.846], [1.888, 5.991, 19.097], [8.808, 2.172, 17.415], [1.851, 8.458, 21.378], [0.099, 1.06, 17.135], [5.304, 0.768, 18.917], [1.745, 3.477, 19.153], [5.349, 1.773, 22.908], [5.351, 3.212, 21.38], [5.354, 8.458, 21.379], [1.845, 7.019, 22.908], [7.102, 9.87, 20.897], [0.097, 5.873, 22.484], [7.087, 10.163, 18.758], [0.131, 6.349, 17.252], [1.852, 3.211, 21.378], [3.599, 5.872, 22.485], [9.062, 8.1, 15.529], [8.85, 1.773, 22.908], [7.103, 4.618, 20.899], [0.185, 10.153, 18.668], [7.168, 3.485, 17.301], [3.895, 0.814, 16.69], [7.681, 9.981, 15.411], [3.365, 1.724, 13.694], [1.657, 2.406, 17.322], [5.209, 3.253, 15.473], [1.981, 9.688, 14.852], [3.709, 4.487, 15.48], [1.958, 2.889, 12.864], [2.149, 6.954, 12.149], [8.72, 1.91, 15.264], [0.074, 4.757, 15.167], [1.329, 6.682, 14.608], [2.108, 9.393, 11.768], [6.972, 8.755, 17.299], [0.415, 8.456, 14.877], [7.057, 6.263, 17.194], [6.41, 2.275, 13.842], [10.417, 3.603, 17.222]]}, "structure_after_r2SCAN": {"cell_angstrom": [10.5, 10.5, 28.0], "elements": "Si O O O O Si Si O O O Si O Si O O Si Si O Si Si O O O O O O O Si O O Si O O O O O O O Si O Si Si O O Si O Si O O O O Si O O O O Si O O O Si O O Si O O Si O O Si Si Si O Hf Hf O O O O O O O O Hf O Hf O O O O O Hf O Hf O Hf O O O O O Hf Hf O O Hf Hf O O O O O Hf Hf O O O O Hf Hf O O O O Hf Hf O O O O Hf Hf O O Hf Hf O Hf Hf O O O Hf O O Na O Zr O O Zr Zr O O Na O Na O Zr O Na O", "tags": "000001011011011100101010101100101100001101100101011011011110000110100100221222121111112221212121122121112212111222111122122112111222222112212211111111111111111111", "positions_angstrom": [[2.89, 8.423, 5.662], [7.888, 6.806, 6.01], [8.286, 2.009, 6.989], [9.665, 8.575, 5.514], [4.387, 8.602, 5.087], [9.898, 3.569, 11.718], [6.776, 9.222, 8.544], [4.318, 3.934, 9.228], [8.869, 2.766, 12.731], [8.072, 8.752, 7.68], [9.717, 9.596, 11.857], [10.533, 6.508, 10.333], [1.938, 3.24, 6.729], [6.962, 0.167, 9.148], [9.093, 0.082, 13.013], [9.165, 5.755, 9.827], [1.843, 8.073, 8.203], [3.144, 2.26, 6.25], [7.323, 7.885, 10.964], [1.388, 6.0, 6.204], [5.96, 2.208, 10.425], [4.971, 0.527, 5.497], [4.383, 6.412, 14.189], [1.742, 9.541, 5.305], [9.108, 4.311, 10.528], [8.966, 5.626, 8.199], [7.92, 6.458, 10.59], [9.57, 1.553, 13.632], [0.643, 9.047, 7.662], [0.4, 2.81, 6.425], [10.053, 1.264, 10.069], [2.182, 4.626, 5.966], [4.164, 9.382, 12.63], [3.883, 5.914, 16.743], [7.006, 9.18, 5.252], [5.868, 2.868, 5.941], [1.496, 6.551, 7.735], [10.315, 5.756, 5.906], [2.968, 6.299, 13.445], [6.33, 8.235, 9.724], [8.16, 8.385, 6.085], [6.976, 0.955, 10.523], [0.258, 2.475, 10.843], [10.125, 0.452, 6.034], [8.85, 5.644, 6.575], [2.747, 2.819, 10.926], [0.329, 9.528, 6.124], [2.061, 8.0, 9.798], [4.987, 1.571, 8.001], [0.653, 1.609, 13.469], [0.478, 4.326, 12.609], [9.874, 1.693, 7.006], [0.136, 10.405, 10.758], [6.468, 0.161, 11.822], [2.157, 7.042, 5.227], [6.532, 8.088, 12.355], [5.747, 9.48, 12.743], [2.346, 5.314, 10.138], [0.164, 8.542, 12.575], [5.635, 9.435, 7.417], [4.702, 1.822, 6.408], [6.578, 3.609, 8.303], [3.113, 8.473, 7.279], [1.63, 6.628, 10.65], [8.55, 8.944, 10.961], [1.97, 3.516, 8.314], [2.778, 3.834, 9.694], [10.328, 1.296, 8.491], [8.047, 4.34, 6.111], [5.408, 2.798, 9.023], [7.188, 3.207, 6.833], [5.518, 9.542, 5.803], [3.856, 1.922, 20.699], [0.355, 0.451, 22.092], [8.975, 7.292, 17.085], [7.351, 1.921, 20.703], [5.601, 4.409, 22.469], [5.606, 6.85, 22.52], [5.567, 8.551, 18.856], [5.607, 9.658, 22.465], [8.513, 1.413, 10.529], [5.572, 5.872, 18.674], [9.194, 8.556, 18.7], [3.858, 9.97, 18.312], [3.065, 4.668, 13.216], [0.283, 4.732, 18.411], [0.352, 4.449, 20.512], [0.35, 7.173, 20.706], [0.361, 9.7, 20.508], [9.106, 0.553, 18.568], [2.108, 9.655, 22.463], [3.812, -0.028, 14.503], [3.853, 4.45, 20.513], [3.859, 4.701, 18.502], [0.354, 1.924, 20.706], [7.364, 4.704, 18.405], [2.136, 8.532, 18.834], [3.854, 7.17, 20.709], [9.102, 4.409, 22.467], [9.057, 5.833, 18.616], [7.358, 7.168, 20.7], [2.157, 7.243, 17.226], [5.612, 7.3, 17.246], [3.892, 8.507, 16.828], [2.108, 1.597, 22.515], [3.856, 0.451, 22.09], [5.689, 2.153, 17.062], [9.1, 6.853, 22.527], [5.891, 10.038, 14.265], [7.282, 0.839, 16.843], [9.121, 3.304, 18.867], [3.86, 9.695, 20.508], [7.354, 5.703, 22.096], [9.102, 3.039, 20.994], [5.634, 3.317, 18.834], [3.873, 3.336, 17.058], [0.747, 8.713, 16.714], [2.292, 3.245, 15.126], [7.353, 0.453, 22.094], [9.103, 8.289, 20.991], [2.203, 0.603, 18.463], [2.101, 4.405, 22.468], [9.108, 9.662, 22.46], [2.131, 5.84, 18.66], [9.071, 2.018, 17.117], [2.103, 8.286, 20.991], [0.367, 0.909, 16.82], [5.504, 0.609, 18.546], [2.018, 3.312, 18.787], [5.602, 1.602, 22.522], [5.603, 3.041, 20.994], [5.607, 8.287, 20.993], [2.098, 6.848, 22.521], [7.354, 9.699, 20.511], [0.349, 5.701, 22.097], [7.306, 10.007, 18.396], [0.341, 6.191, 16.879], [2.104, 3.039, 20.992], [3.851, 5.701, 22.099], [9.265, 7.935, 15.174], [9.102, 1.602, 22.521], [7.355, 4.446, 20.512], [0.423, 9.985, 18.314], [7.417, 3.345, 16.955], [3.926, 0.794, 16.425], [7.906, 9.852, 15.099], [3.597, 1.545, 13.414], [1.965, 2.203, 16.993], [5.477, 3.113, 15.134], [2.021, 9.716, 14.468], [4.032, 4.385, 15.162], [2.156, 2.828, 12.88], [2.318, 6.97, 12.095], [8.912, 1.682, 15.059], [0.361, 4.742, 14.934], [1.829, 6.698, 14.622], [2.248, 9.529, 11.631], [7.22, 8.613, 16.933], [0.605, 8.336, 14.559], [7.284, 6.116, 16.811], [6.567, 2.156, 13.47], [10.712, 3.435, 16.849]]}, "run_times": ["melt and quench of 2 cells with the learned potential PET-MAD, 64 runs (162 atoms): 2,088 to 6,656 s each on 4 vCPUs (AMD EPYC, Intel Xeon).", "r²SCAN relaxation, 127 runs (162 atoms): 109 to 982 s each on 16 vCPUs (AMD EPYC, Intel Xeon).", "HSE06 single point, 4 runs (162 atoms): 477 to 1,001 s each on 16 vCPUs (AMD EPYC, Intel Xeon)."]}